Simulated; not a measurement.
{"formula": "Li2CrO3", "space_group": "C2/c", "property": "refractive index and optical absorption", "method": {"name": "r²SCAN+U by independent particles, moved to HSE06's gap, without excitons, local fields, phonons or spin–orbit coupling", "program": "dft", "known_error": "We have no test on magnets, and in our tests on 54 other crystals with direct gaps over 1.2 eV, it missed the refractive index measured below the gap by 3% on average."}, "notes": ["In a magnet one shift for all transitions is crude, and those within an ion's own shell, which colour many such crystals, are missing.", "The onsets share the error of HSE06's gap. In our tests on 44 magnetic insulators of 3d metals, HSE06 missed the measured gap, mostly an edge of absorption, by 0.7 eV on average, and was usually too wide.", "The remaining notes are on the crystal's structure and ground state.", "In our tests on oxides, the gap in r²SCAN with a U missed measured ones by 0.5 eV on average, and was about as often too wide as too narrow.", "r²SCAN+U can choose the wrong magnetic order, or give one to a crystal that really has none."], "values": {"refractive_index_at_long_wavelengths": 1.93, "electronic_permittivity": 3.73, "refractive_index_at_589_nm": 1.98, "refractive_index_at_589_nm_by_polarisation": {"at 7° from a": 1.83, "nearly perpendicular to the ab plane": 2.05, "along b": 2.05}, "birefringence_at_long_wavelengths": 0.199, "birefringence_at_589_nm": 0.22, "abbe_number": 26, "onset_of_direct_absorption_at_1_per_μm_eV": 3.63, "onset_above_band_gap_eV": 0.11, "onset_of_direct_absorption_at_10_per_μm_eV": 4.55, "direct_absorption_at_589_nm_per_μm": 0, "efficiency_of_an_ideal_solar_cell_0.5_μm_thick_by_direct_absorption_percent": 0.7}, "structure": {"cell": {"a": 8.939, "b": 5.741, "c": 5.269, "beta": 118.68}, "sites": [["Li", "8f", 0.1606, 0.0792, 0.077], ["Cr", "4e", 0, 0.414, 0.25], ["O", "4e", 0, 0.1116, 0.25], ["O", "8f", 0.1495, 0.4321, 0.0682]], "relaxed_in": "r²SCAN+U (U = 1 eV on Cr)", "starting_structure": "a calculated one from the Materials Project"}, "ground_state": {"method": "r²SCAN+U", "program": "dft", "energy_above_hull_meV_per_atom": 3, "magnetic_order": "antiferromagnetic"}, "notes_on_the_results": {"notes": ["Every transition is moved up by 1.65 eV, which makes the least direct gap 3.58 eV, as in HSE06. The band gap in HSE06 is 3.52 eV, and without phonons nothing is absorbed between the two.", "The transition across r²SCAN+U's least direct gap is forbidden or nearly so: its Kane energy 2|p|²/m is under 0.01 eV. No transition at that point up to 3.0 eV higher has a mean Kane energy of 1 eV.", "Some polarisation reaches 1 per μm at 3.60 eV, and at 4.09 eV all of them do, a spread of 0.49 eV. The first polarisation lies along b and the last at 18° from a, 90° apart.", "Up to 11 eV, the mean ε₂, smoothed by 0.1 eV, has 5 peaks, of which the lowest in energy and the most prominent are 1.4 at 4.6 eV, 5.3 at 7.7 eV, 5.5 at 8.3 eV and 3.5 at 10.3 eV."]}, "run_times": {"this_property": ["HSE06 single point with band energies (24 atoms, 36 k-points, bands at 6 k-points, spin-polarised): 26 s on 16 vCPUs (AMD EPYC).", "r²SCAN+U single point with independent-particle optics (24 atoms, 168 k-points, 84-point k-mesh for the optics, 155 bands, k·p interpolation between the k-points, spin-polarised): 73 s on 16 vCPUs (Intel Xeon).", "r²SCAN+U single point with independent-particle optics (24 atoms, 168 k-points, 1 k-point for the optics, 52 empty bands, spin-polarised): 67 s on 16 vCPUs (Intel Xeon).", "Together these used 44 vCPU-minutes."]}}